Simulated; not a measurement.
{"formula": "MgNi4CoO8", "space_group": "P-1", "property": "band gap", "method": {"name": "HSE06, without phonons or spin–orbit coupling", "program": "dft", "known_error": "In our tests on 44 magnetic insulators of 3d metals, HSE06 missed the measured gap, mostly an edge of absorption, by 0.7 eV on average, and was usually too wide."}, "notes": ["The least direct gap is taken within one spin.", "Coordinates of k are in the reciprocal axes of the conventional cell.", "The remaining notes are on the crystal's structure and ground state.", "r²SCAN+U can choose the wrong magnetic order, or give one to a crystal that really has none."], "caution": "The crystal's structure or ground state is in some doubt; see the notes after the results.", "structure": {"cell": {"a": 5.733, "b": 5.815, "c": 5.828, "alpha": 89.69, "beta": 119.52, "gamma": 119.59}, "sites": [["Mg", "1a", 0, 0, 0], ["Ni", "1d", 0.5, 0, 0], ["Ni", "1f", 0.5, 0, 0.5], ["Ni", "1g", 0, 0.5, 0.5], ["Ni", "1h", 0.5, 0.5, 0.5], ["Co", "1b", 0, 0, 0.5], ["O", "2i", 0.0009, 0.7749, 0.7273], ["O", "2i", 0.0441, 0.7941, 0.2951], ["O", "2i", 0.4634, 0.2097, 0.7086], ["O", "2i", 0.5011, 0.2276, 0.2726]], "relaxed_in": "r²SCAN+U (U = 2.4 eV on Ni and 2.3 eV on Co)", "starting_structure": "a calculated one from the Materials Project"}, "values": {"band_gap_eV": 2.13, "gap_type": "between opposite spins", "valence_top_at": "Γ", "conduction_bottom_at": "zone-boundary point k = (0, 0.5, −0.5)", "least_direct_gap_eV": 2.43, "least_direct_gap_at": "Γ", "sizes_of_the_largest_moments_within_atomic_spheres_μB": {"Ni": 1.72, "Co": 1.05}}, "ground_state": {"method": "r²SCAN+U", "program": "dft", "energy_above_hull_meV_per_atom": 30, "band_gap_eV": 1.07, "magnetic_order": "ferrimagnetic"}, "notes_on_the_results": {"notes": ["The valence top is in the majority spin, and the conduction bottom in the other.", "The remaining notes are on the crystal's structure and ground state.", "Learned potentials relaxed some other structures of this formula and put them higher, and DFT didn't calculate them, so one may still be lower."]}, "run_times": {"this_property": ["HSE06 single point with band energies (14 atoms, 60 k-points, bands at 7 k-points, spin-polarised): 63 s on 16 vCPUs (AMD EPYC)."]}}